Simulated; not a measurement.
{"formula": "Pb2B2O5", "space_group": "P1", "property": "electric field gradients and quadrupole couplings", "method": {"name": "r²SCAN", "program": "dft", "known_error": "In our tests on 74 crystals, 83 quadrupole couplings of various elements lay typically 10% from the measured ones, and within 25% four times in five, though small ones can be far off."}, "notes": ["The gradients are for atoms at rest. Vzz is the tensor's principal value of largest size. A coupling is the size of eQVzz/h, for the isotope's tabulated quadrupole moment Q (Stone, IAEA, INDC(NDS)-0833, 2021). A site's number counts its element's sites in the structure's order.", "Spin–orbit coupling is left out, which can move the gradients at and beside Pb. In our tests it moved some heavy elements' by next to nothing, and Bi's in Bi₂Se₃ by over half.", "The remaining notes are on the crystal's structure and ground state.", "The gap in r²SCAN is typically 20 to 30% too narrow, by our tests.", "With spin–orbit coupling a gap in r²SCAN is usually too narrow, so it needn't be nearer the real one than the gap without."], "caution": "Some of these results are doubtful; see the notes after them.", "values": {"sites": {"Pb1": {"Vzz_1e21_V_per_m2": -35.3, "asymmetry": 0.36}, "Pb2": {"Vzz_1e21_V_per_m2": -34.4, "asymmetry": 0.41}, "Pb3": {"Vzz_1e21_V_per_m2": -28.5, "asymmetry": 0.56}, "Pb4": {"Vzz_1e21_V_per_m2": -33.1, "asymmetry": 0.15}, "Pb5": {"Vzz_1e21_V_per_m2": -38.7, "asymmetry": 0.43}, "Pb6": {"Vzz_1e21_V_per_m2": -47.4, "asymmetry": 0.58}, "B1": {"Vzz_1e21_V_per_m2": 2.52, "asymmetry": 0.3, "Vzz_axis": "at 90° to its shortest bond (to O)", "isotope": "11B", "quadrupole_coupling_size_MHz": 2.47, "highest_NQR_line_MHz": 1.25}, "B2": {"Vzz_1e21_V_per_m2": -0.49, "asymmetry": 0.49, "Vzz_axis": "at 20° to its shortest bond (to O)", "isotope": "11B", "quadrupole_coupling_size_MHz": 0.481, "highest_NQR_line_MHz": 0.25}, "B3": {"Vzz_1e21_V_per_m2": 0.45, "asymmetry": 0.87, "Vzz_axis": "at 84° to its shortest bond (to O)", "isotope": "11B", "quadrupole_coupling_size_MHz": 0.442, "highest_NQR_line_MHz": 0.247}, "B4": {"Vzz_1e21_V_per_m2": 2.47, "asymmetry": 0.34, "Vzz_axis": "at 90° to its shortest bond (to O)", "isotope": "11B", "quadrupole_coupling_size_MHz": 2.42, "highest_NQR_line_MHz": 1.23}, "B5": {"Vzz_1e21_V_per_m2": 0.43, "asymmetry": 0.79, "Vzz_axis": "at 89° to its shortest bond (to O)", "isotope": "11B", "quadrupole_coupling_size_MHz": 0.421, "highest_NQR_line_MHz": 0.231}, "B6": {"Vzz_1e21_V_per_m2": -0.27, "asymmetry": 0.34, "Vzz_axis": "at 23° to its shortest bond (to O)", "isotope": "11B", "quadrupole_coupling_size_MHz": 0.265, "highest_NQR_line_MHz": 0.135}, "O1": {"Vzz_1e21_V_per_m2": -6.19, "asymmetry": 0.8, "isotope": "17O", "quadrupole_coupling_size_MHz": 3.83, "highest_NQR_line_MHz": 1.05}, "O2": {"Vzz_1e21_V_per_m2": -6.4, "asymmetry": 0.5, "isotope": "17O", "quadrupole_coupling_size_MHz": 3.96, "highest_NQR_line_MHz": 1.14}, "O3": {"Vzz_1e21_V_per_m2": 7.64, "asymmetry": 0.32, "isotope": "17O", "quadrupole_coupling_size_MHz": 4.73, "highest_NQR_line_MHz": 1.39}, "O4": {"Vzz_1e21_V_per_m2": 7.5, "asymmetry": 0.06, "isotope": "17O", "quadrupole_coupling_size_MHz": 4.64, "highest_NQR_line_MHz": 1.39}, "O5": {"Vzz_1e21_V_per_m2": -8.12, "asymmetry": 0.95, "isotope": "17O", "quadrupole_coupling_size_MHz": 5.03, "highest_NQR_line_MHz": 1.34}, "O6": {"Vzz_1e21_V_per_m2": -9.48, "asymmetry": 0.69, "isotope": "17O", "quadrupole_coupling_size_MHz": 5.87, "highest_NQR_line_MHz": 1.63}, "O7": {"Vzz_1e21_V_per_m2": -9.53, "asymmetry": 0.78, "isotope": "17O", "quadrupole_coupling_size_MHz": 5.9, "highest_NQR_line_MHz": 1.62}, "O8": {"Vzz_1e21_V_per_m2": 8.28, "asymmetry": 0.23, "isotope": "17O", "quadrupole_coupling_size_MHz": 5.13, "highest_NQR_line_MHz": 1.52}, "O9": {"Vzz_1e21_V_per_m2": 4.8, "asymmetry": 0.93, "isotope": "17O", "quadrupole_coupling_size_MHz": 2.97, "highest_NQR_line_MHz": 0.795}, "O10": {"Vzz_1e21_V_per_m2": 8.02, "asymmetry": 0.16, "isotope": "17O", "quadrupole_coupling_size_MHz": 4.96, "highest_NQR_line_MHz": 1.48}, "O11": {"Vzz_1e21_V_per_m2": -8.87, "asymmetry": 0.59, "isotope": "17O", "quadrupole_coupling_size_MHz": 5.49, "highest_NQR_line_MHz": 1.56}, "O12": {"Vzz_1e21_V_per_m2": 4.62, "asymmetry": 0.3, "isotope": "17O", "quadrupole_coupling_size_MHz": 2.86, "highest_NQR_line_MHz": 0.843}, "O13": {"Vzz_1e21_V_per_m2": -5.68, "asymmetry": 0.91, "isotope": "17O", "quadrupole_coupling_size_MHz": 3.51, "highest_NQR_line_MHz": 0.943}, "O14": {"Vzz_1e21_V_per_m2": -2.25, "asymmetry": 0.33, "isotope": "17O", "quadrupole_coupling_size_MHz": 1.39, "highest_NQR_line_MHz": 0.409}, "O15": {"Vzz_1e21_V_per_m2": -6.25, "asymmetry": 0.61, "isotope": "17O", "quadrupole_coupling_size_MHz": 3.87, "highest_NQR_line_MHz": 1.09}}}, "structure": {"cell": {"a": 6.999, "b": 7.243, "c": 7.843, "alpha": 76.39, "beta": 76.63, "gamma": 73.66}, "sites": [["Pb", "1a", 0, 0, 0], ["Pb", "1a", 0.0168, 0.0841, 0.4871], ["Pb", "1a", 0.1926, 0.5564, 0.328], ["Pb", "1a", 0.566, 0.9541, 0.8559], ["Pb", "1a", 0.6642, 0.4707, 0.6621], ["Pb", "1a", 0.7514, 0.4872, 0.1711], ["B", "1a", 0.0431, 0.6396, 0.7983], ["B", "1a", 0.1895, 0.3099, 0.6991], ["B", "1a", 0.2023, 0.3453, 0.0069], ["B", "1a", 0.4906, 0.8596, 0.3942], ["B", "1a", 0.5234, 0.1634, 0.1583], ["B", "1a", 0.53, 0.1572, 0.4825], ["O", "1a", 0.0334, 0.2586, 0.0983], ["O", "1a", 0.0455, 0.1889, 0.7305], ["O", "1a", 0.0782, 0.5215, 0.6735], ["O", "1a", 0.117, 0.562, 0.9557], ["O", "1a", 0.305, 0.266, 0.8427], ["O", "1a", 0.3255, 0.2877, 0.5236], ["O", "1a", 0.3445, 0.3235, 0.1262], ["O", "1a", 0.4699, 0.9702, 0.2272], ["O", "1a", 0.4866, 0.6675, 0.4335], ["O", "1a", 0.5153, 0.9504, 0.5223], ["O", "1a", 0.614, 0.2102, 0.2933], ["O", "1a", 0.6627, 0.1712, 0.5965], ["O", "1a", 0.6709, 0.1463, 0.9938], ["O", "1a", 0.9023, 0.4318, 0.407], ["O", "1a", 0.9314, 0.8271, 0.7695]], "relaxed_in": "r²SCAN", "starting_structure": "a calculated one from the Materials Project"}, "ground_state": {"method": "r²SCAN", "program": "dft", "energy_above_hull_meV_per_atom": 0, "magnetic_order": "none"}, "notes_on_the_results": {"notes": ["By Löwdin's projections, B1's p orbital along the axis of Vzz holds 0.55 electrons, and the two across it 0.63 each on average; B2's p orbital along the axis of Vzz holds 0.61 electrons, and the two across it 0.58 each on average; B4's p orbital along the axis of Vzz holds 0.56 electrons, and the two across it 0.63 each on average. These counts move charge from anions to cations, so they compare only between sites with like neighbours, and to about 0.03 electron. In our tests an imbalance of under 0.2 electron followed the gradient poorly.", "We haven't compared a gradient at Pb1, Pb2, Pb3, Pb4, Pb5 and Pb6 with measurement, so the known error doesn't cover it.", "Where the asymmetry is near 1, Vzz's sign and axis say little."]}, "run_times": {"this_property": ["r²SCAN single point with electric field gradients (27 atoms, 120 k-points): 28 s on 16 vCPUs (AMD EPYC).", "r²SCAN single point (27 atoms, 120 k-points): 38 s on 16 vCPUs (AMD EPYC).", "Together these used 18 vCPU-minutes."]}}